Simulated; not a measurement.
{"formula": "K3MnCrO8", "space_group": "R3m", "property": "shifts of the vibrations at Γ with pressure", "method": {"name": "harmonic modes at Γ, from force constants by perturbation theory in r²SCAN, in cells with 2% less and more volume, with the shape and atoms relaxed", "program": "The DFT code, with our own scripts for the modes and their slopes", "known_error": "In our tests on 14 insulators without moments, half of 62 measured slopes, all under 10 cm⁻¹ per GPa, were met within 0.4, and nine in ten within 1.1."}, "notes": ["A Grüneisen parameter is −d ln ν/d ln V, and a slope is that times the frequency over the bulk modulus, both at zero pressure and 0 K.", "Under 50 cm⁻¹ neither a Grüneisen parameter nor a slope counts as a value, since a small error in the forces can change them much.", "In our tests, two codes' Grüneisen parameters differed by up to 0.15 for lines above 170 cm⁻¹, and mostly by up to 0.4 for those from 90 to 150, and none under 90 was compared. For a line near 90 cm⁻¹ that pressure softens fast, they were −5.9 and −4.4.", "Polar modes are taken at their transverse frequencies."], "values": {"highest_mode_slope_cm-1_per_GPa": 4.1, "highest_mode_gruneisen_parameter": 0.13, "least_gruneisen_parameter_of_modes_from_50_cm-1": 0.09, "modes": [{"frequency_cm-1": 48, "symmetry": "E", "allowed_in": "Raman and infrared", "gruneisen_parameter": null, "slope_cm-1_per_GPa": null, "kinetic_energy_and_motion": "O 50%, K 48%"}, {"frequency_cm-1": 63, "symmetry": "A2", "allowed_in": "neither Raman nor infrared", "gruneisen_parameter": 4.6, "slope_cm-1_per_GPa": 9.4, "kinetic_energy_and_motion": "O 100%"}, {"frequency_cm-1": 79, "symmetry": "E", "allowed_in": "Raman and infrared", "gruneisen_parameter": 2.8, "slope_cm-1_per_GPa": 7.2, "kinetic_energy_and_motion": "O 53%, Mn 25%, Cr 16%"}, {"frequency_cm-1": 105, "symmetry": "A2", "allowed_in": "neither Raman nor infrared", "gruneisen_parameter": 2.6, "slope_cm-1_per_GPa": 8.8, "kinetic_energy_and_motion": "O 100%"}, {"frequency_cm-1": 108, "symmetry": "A1", "allowed_in": "Raman and infrared", "gruneisen_parameter": 1.5, "slope_cm-1_per_GPa": 5.1, "kinetic_energy_and_motion": "K 34%, O 33%, Mn 20%"}, {"frequency_cm-1": 111, "symmetry": "E", "allowed_in": "Raman and infrared", "gruneisen_parameter": 1.7, "slope_cm-1_per_GPa": 6.3, "kinetic_energy_and_motion": "O 81%, K 19%"}, {"frequency_cm-1": 115, "symmetry": "E", "allowed_in": "Raman and infrared", "gruneisen_parameter": 3.1, "slope_cm-1_per_GPa": 11.8, "kinetic_energy_and_motion": "K 75%, O 17%"}, {"frequency_cm-1": 131, "symmetry": "E", "allowed_in": "Raman and infrared", "gruneisen_parameter": 2.7, "slope_cm-1_per_GPa": 11.5, "kinetic_energy_and_motion": "K 81%, O 15%"}, {"frequency_cm-1": 151, "symmetry": "A1", "allowed_in": "Raman and infrared", "gruneisen_parameter": 3.1, "slope_cm-1_per_GPa": 15.1, "kinetic_energy_and_motion": "K 71%, O 16%"}, {"frequency_cm-1": 151, "symmetry": "E", "allowed_in": "Raman and infrared", "gruneisen_parameter": 1.6, "slope_cm-1_per_GPa": 7.8, "kinetic_energy_and_motion": "O 59%, K 37%"}, {"frequency_cm-1": 157, "symmetry": "A1", "allowed_in": "Raman and infrared", "gruneisen_parameter": 2.6, "slope_cm-1_per_GPa": 13.6, "kinetic_energy_and_motion": "K 80%"}, {"frequency_cm-1": 171, "symmetry": "A1", "allowed_in": "Raman and infrared", "gruneisen_parameter": 2.08, "slope_cm-1_per_GPa": 11.5, "kinetic_energy_and_motion": "K 81%"}, {"frequency_cm-1": 361, "symmetry": "E", "allowed_in": "Raman and infrared", "gruneisen_parameter": 0.22, "slope_cm-1_per_GPa": 2.6, "kinetic_energy_and_motion": "O 100%"}, {"frequency_cm-1": 379, "symmetry": "E", "allowed_in": "Raman and infrared", "gruneisen_parameter": 0.19, "slope_cm-1_per_GPa": 2.4, "kinetic_energy_and_motion": "O 100%"}, {"frequency_cm-1": 400, "symmetry": "E", "allowed_in": "Raman and infrared", "gruneisen_parameter": 0.13, "slope_cm-1_per_GPa": 1.7, "kinetic_energy_and_motion": "O 77%, Cr 22%"}, {"frequency_cm-1": 415, "symmetry": "A1", "allowed_in": "Raman and infrared", "gruneisen_parameter": 0.25, "slope_cm-1_per_GPa": 3.4, "kinetic_energy_and_motion": "O 80%"}, {"frequency_cm-1": 423, "symmetry": "A1", "allowed_in": "Raman and infrared", "gruneisen_parameter": 0.21, "slope_cm-1_per_GPa": 2.9, "kinetic_energy_and_motion": "O 82%"}, {"frequency_cm-1": 424, "symmetry": "E", "allowed_in": "Raman and infrared", "gruneisen_parameter": 0.09, "slope_cm-1_per_GPa": 1.2, "kinetic_energy_and_motion": "O 79%, Mn 20%"}, {"frequency_cm-1": 904, "symmetry": "E", "allowed_in": "Raman and infrared", "gruneisen_parameter": 0.25, "slope_cm-1_per_GPa": 7.3, "kinetic_energy_and_motion": "O 66%, Cr 34%; stretches Cr–O"}, {"frequency_cm-1": 911, "symmetry": "A1", "allowed_in": "Raman and infrared", "gruneisen_parameter": 0.19, "slope_cm-1_per_GPa": 5.7, "kinetic_energy_and_motion": "O 99%; stretches Cr–O"}, {"frequency_cm-1": 929, "symmetry": "A1", "allowed_in": "Raman and infrared", "gruneisen_parameter": 0.15, "slope_cm-1_per_GPa": 4.5, "kinetic_energy_and_motion": "O 74%, Cr 25%; stretches Cr–O"}, {"frequency_cm-1": 936, "symmetry": "A1", "allowed_in": "Raman and infrared", "gruneisen_parameter": 0.15, "slope_cm-1_per_GPa": 4.5, "kinetic_energy_and_motion": "O 92%; stretches Mn–O"}, {"frequency_cm-1": 970, "symmetry": "E", "allowed_in": "Raman and infrared", "gruneisen_parameter": 0.12, "slope_cm-1_per_GPa": 3.8, "kinetic_energy_and_motion": "O 68%, Mn 32%; stretches Mn–O"}, {"frequency_cm-1": 1009, "symmetry": "A1", "allowed_in": "Raman and infrared", "gruneisen_parameter": 0.13, "slope_cm-1_per_GPa": 4.1, "kinetic_energy_and_motion": "O 69%, Mn 30%; stretches Mn–O"}], "bulk_modulus_GPa": 31, "percent_change_of_axes_for_1_percent_of_volume": {"a": 0.37, "c": 0.25}}, "structure": {"cell": {"a": 5.755, "c": 21.16}, "sites": [["K", "3a", 0, 0, 0], ["K", "3a", 0, 0, 0.1935], ["K", "3a", 0, 0, 0.4054], ["Mn", "3a", 0, 0, 0.6066], ["Cr", "3a", 0, 0, 0.7921], ["O", "3a", 0, 0, 0.5316], ["O", "3a", 0, 0, 0.8696], ["O", "9b", 0.1547, 0.8453, 0.7653], ["O", "9b", 0.1821, 0.8179, 0.2984]], "relaxed_in": "r²SCAN", "starting_structure": "a calculated one from the Materials Project"}, "ground_state": {"method": "r²SCAN", "program": "dft", "energy_above_hull_meV_per_atom": 8, "magnetic_order": "none"}, "notes_on_the_results": {"notes": ["A separate calculation of its harmonic spectrum, by frozen waves, found no imaginary mode at its own wavevectors.", "The remaining notes are on the crystal's structure and ground state.", "At its size, the gap in r²SCAN is typically 20 to 40% too narrow, by our tests, and can be under half the real one."]}, "run_times": {"this_property": ["r²SCAN relaxation in a fixed cell, 5 runs (13 atoms, 196 k-points): from 9 s (1 step) to 14 s (5 steps) on 16 vCPUs (AMD EPYC), summing to 61 s.", "r²SCAN DFPT Γ-point phonons with their ground state, 4 runs (13 atoms): from 37 s (128 k-points) to 3.4 min (500 k-points) on 16 vCPUs, summing to 7.2 min.", "Together these used 2.2 vCPU-hours."]}}